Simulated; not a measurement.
{"formula": "Na3Rh2NpS6", "space_group": "C2/m", "property": "band gap", "method": {"name": "HSE06, without phonons or spin–orbit coupling", "program": "dft", "known_error": "We have no test on such magnets, and in our tests on four magnetic dioxides of actinides HSE06 missed the measured gap by 0.3 eV on average."}, "notes": ["Whether the gap is direct is judged in the zone of the magnetic cell, which is twice as large as the crystal's primitive cell and folds its bands.", "Spin–orbit coupling, which is left out, splits a partly filled f shell, and may change this gap markedly.", "The remaining notes are on the crystal's structure and ground state.", "A partly filled 5f shell has several states in r²SCAN, and a calculation can end in one that is up to 0.1 eV per atom above the lowest, with another gap and another ranking of the magnetic orders.", "The ground state's moments on neptunium are the spins alone, without the orbital moments that spin–orbit coupling brings. The real moments on neptunium, and their order, may be quite different, or they may vanish.", "r²SCAN puts the filled 5f levels of neptunium too high and the empty ones too low, so the real gap may be much wider than r²SCAN's.", "r²SCAN can choose the wrong magnetic order, or give one to a crystal that really has none."], "structure": {"cell": {"a": 6.298, "b": 10.906, "c": 7.044, "beta": 107.68}, "sites": [["Na", "2a", 0, 0, 0], ["Na", "4g", 0, 0.3413, 0], ["Rh", "4h", 0, 0.167, 0.5], ["Np", "2d", 0, 0.5, 0.5], ["S", "4i", 0.2019, 0, 0.7099], ["S", "8j", 0.2443, 0.1849, 0.2902]], "relaxed_in": "r²SCAN", "starting_structure": "a calculated one from the Alexandria database"}, "values": {"band_gap_eV": 1.17, "gap_type": "indirect", "least_direct_gap_eV": 1.31, "band_gap_with_spin_orbit_eV": null}, "ground_state": {"method": "r²SCAN", "program": "dft", "energy_above_hull_meV_per_atom": 48, "band_gap_eV": 0.32, "band_gap_with_spin_orbit_eV": 0.22, "magnetic_order": "antiferromagnetic"}, "notes_on_the_results": {"notes": ["HSE06 with spin–orbit coupling isn't set up here for magnets. The change that the coupling makes in r²SCAN would leave a gap of 1.07 eV, but what it does to this partly filled shell there needn't hold in HSE06."]}, "run_times": {"this_property": ["HSE06 single point with band energies, 2 runs (24 atoms, 18 k-points, bands at 10 k-points, spin-polarised): 14 to 48 min each on 16 vCPUs (AMD EPYC).", "PBEsol+U single point, 2 runs (24 atoms, 8 k-points, spin-polarised): 27 to 57 s each on 4 vCPUs (Intel Xeon).", "PBEsol+U single point (24 atoms, 8 k-points, spin-polarised): 2.9 min on 16 vCPUs (Intel Xeon).", "PBEsol+U search for the lowest filling of the orbitals (24 atoms, 8 k-points, spin-polarised, light settings): 5.2 min on 4 vCPUs (Intel Xeon).", "Together these used 18 vCPU-hours."]}}